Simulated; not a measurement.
{"formula": "ThOS", "space_group": "P4/nmm", "property": "refractive index and optical absorption", "method": {"name": "r²SCAN by independent particles, moved to HSE06's gap, without excitons, local fields, phonons or spin–orbit coupling", "program": "dft", "known_error": "In our tests on 54 crystals with direct gaps over 1.2 eV, it missed the refractive index measured below the gap by 3% on average, while Abbe numbers were about a quarter too high, and absorption near the edge was often only half the measured."}, "notes": ["The onsets share the error of HSE06's gap. In our tests on 150 semiconductors to which it gave 1 to 4 eV, HSE06 missed the measured gap by 0.3 eV on average, and was up to about 1 eV too narrow in ionic ones.", "The remaining notes are on the crystal's structure and ground state.", "The gap in r²SCAN is typically 20 to 30% too narrow, by our tests.", "With spin–orbit coupling a gap in r²SCAN is usually too narrow, so it needn't be nearer the real one than the gap without."], "caution": "Some of these results are doubtful; see the notes after them.", "structure": {"origin_choice": 2, "cell": {"a": 3.977, "c": 6.772}, "sites": [["Th", "2c", 0.25, 0.25, 0.1995], ["O", "2a", 0.75, 0.25, 0], ["S", "2c", 0.25, 0.25, 0.6393]], "relaxed_in": "r²SCAN", "starting_structure": "a measured one from the Crystallography Open Database"}, "values": {"refractive_index_at_long_wavelengths": 2.53, "electronic_permittivity": 6.38, "refractive_index_at_589_nm": 2.64, "refractive_index_at_589_nm_by_polarisation": {"across c": 2.68, "along c": 2.57}, "birefringence_at_long_wavelengths": 0.075, "birefringence_at_589_nm": 0.103, "abbe_number": null, "onset_of_direct_absorption_at_1_per_μm_eV": 3.39, "onset_above_band_gap_eV": 1.35, "onset_of_direct_absorption_at_10_per_μm_eV": 4.09, "direct_absorption_at_589_nm_per_μm": 0, "efficiency_of_an_ideal_solar_cell_0.5_μm_thick_by_direct_absorption_percent": 1.5}, "measured": ["The measured optical gap is 2.22 eV, at an unstated temperature, by optical absorption, on a single crystal, taken here to be of the form with space group P4/nmm (Koscielski et al., Inorganic Chemistry, 2012).", "A measured optical gap includes the effect of vibrations, which usually narrow it, by as much as 1 eV in the widest gaps. The exciton's binding lowers it too, and only some calculations include that. It can lie above a calculated one where the gap is indirect or forbidden, or where it is read from a Tauc plot, which depends on the kind of transition that is assumed."], "ground_state": {"method": "r²SCAN", "program": "dft", "energy_above_hull_meV_per_atom": 0, "magnetic_order": "none"}, "notes_on_the_results": {"notes": ["Every transition is moved up by 0.52 eV, which makes the least direct gap 2.05 eV, as in HSE06. That is also its band gap.", "The transition across r²SCAN's least direct gap, at Γ, is forbidden or nearly so: its Kane energy 2|p|²/m is under 0.01 eV. The first transition at that point whose mean Kane energy is 1 eV or more lies 1.38 eV higher.", "Direct absorption that is under 1 per μm, but can still matter in a thick piece, begins at the least direct gap of 2.05 eV.", "Some polarisation reaches 1 per μm at 3.38 eV, and at 4.20 eV all of them do, a spread of 0.83 eV. By axis, it is first reached at 3.38 eV across c and 4.20 eV along c.", "Up to 9 eV, the mean ε₂, smoothed, has peaks of 8.8 at 5.6 eV and 9.9 at 7.6 eV.", "The mean index rises by 0.0964 from 656 to 486 nm, for an Abbe number of 17.1, which doesn't count, since the crystal absorbs at or near those wavelengths.", "Sunlight (AM1.5G) offers 13.6 mA/cm² above the band gap of 2.05 eV, of which a film 500 nm thick on a mirror, with no reflection at its front, absorbs 1.0. With only the radiative loss of a perfect absorber with that gap, a film's efficiency would be 1.5%.", "Spin–orbit coupling, which is left out, narrows the least direct gap by 0.14 eV, and may move the onsets by as much."]}, "run_times": {"this_property": ["HSE06 single point (6 atoms, 108 k-points): 10 s on 16 vCPUs (Intel Xeon).", "r²SCAN single point with independent-particle optics, 2 runs (6 atoms, 150 k-points): 6 s (1 k-point for the optics, 34 empty bands) and 86 s (46 empty bands) on 4 vCPUs (AMD EPYC).", "Together these used 8.8 vCPU-minutes."]}}